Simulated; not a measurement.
{"formula": "C18H12N6O4Zn", "space_group": "C2", "property": "Pockels effect", "method": {"name": "r²SCAN perturbation theory for χ⁽²⁾, the Raman tensors and the Born charges, and r²SCAN+rVV10 finite displacements for the vibrations at Γ, in a clamped cell at 0 K and at low optical frequency", "program": "The DFT code, with our own scripts for combining those by Veithen, Gonze and Ghosez's formula", "known_error": "The error of these figures isn't known, since our tests against measurement counted no such run."}, "notes": ["The groups that contain hydrogen are held in one orientation here. In a real crystal such groups often turn or are disordered, which can average their share of the effect away.", "r²SCAN can make the gap of an oxide of Zn far too narrow and the electrons' response too large, as in our tests it made ZnO's d₃₃ three times what Zu et al. (arXiv:2304.14532) measured.", "The remaining notes are on the crystal's structure and ground state.", "The gap in r²SCAN+rVV10 is typically 20 to 30% too narrow, by our tests."], "caution": "Some of these results are doubtful; see the notes after them.", "values": {"largest_r_pm_per_V": null, "largest_n3r_pm_per_V": null, "largest_n3r_over_the_permittivity_along_the_field_pm_per_V": null}, "structure": {"cell": {"a": 13.06, "b": 7.882, "c": 8.172, "beta": 94.35}, "sites": [["Zn", "2a", 0, -0.001, 0], ["C", "4c", 0.0907, 0.2446, 0.2424], ["C", "4c", 0.0887, 0.8967, 0.7168], ["C", "4c", 0.1166, 0.5906, 0.6458], ["C", "4c", 0.1183, 0.7614, 0.6012], ["C", "4c", 0.1314, 0.4655, 0.5309], ["C", "4c", 0.1404, 0.8066, 0.4428], ["C", "4c", 0.1469, 0.5144, 0.3709], ["C", "4c", 0.1545, 0.6835, 0.326], ["C", "4c", 0.1964, 0.3883, 0.1051], ["O", "4c", 0.0603, 0.8422, 0.8549], ["O", "4c", 0.0907, 0.0477, 0.6753], ["N", "4c", 0.1036, 0.1636, 0.1051], ["N", "4c", 0.148, 0.3874, 0.2479], ["N", "4c", 0.1714, 0.2539, 0.0174], ["H", "4c", 0.0385, 0.2057, 0.3318], ["H", "4c", 0.1013, 0.5569, 0.7701], ["H", "4c", 0.13, 0.3324, 0.5646], ["H", "4c", 0.1422, 0.9398, 0.4114], ["H", "4c", 0.1674, 0.7179, 0.2008], ["H", "4c", 0.2483, 0.4878, 0.0736]], "relaxed_in": "r²SCAN+rVV10", "starting_structure": "a measured one from the Crystallography Open Database"}, "ground_state": {"method": "r²SCAN+rVV10", "program": "dft", "energy_above_hull_meV_per_atom": 240, "magnetic_order": "none"}, "notes_on_the_results": {"notes": ["This run failed a check, so its figures are only in these notes, as calculated, and aren't given as values. A polar vibration, at 15 cm⁻¹, is too near zero to tell whether the crystal would distort, since for such a vibration a real frequency under 39 cm⁻¹ can't be told from an imaginary one. That vibration's kinetic energy is 45% O, 36% C and 11% N. The polar vibrations' springs are so weak, above all that of the one at 15 cm⁻¹, that an error of 0.06 eV/Å² in the force constants could change the result by more than a quarter.", "The electrons' response keeps r²SCAN's own gap, which is about 3.6 eV on its k-mesh, though a mesh can miss the band edges. The cell is clamped, as above its acoustic resonances, so the part that a piezoelectric strain adds is left out.", "r in pm/V, with its electrons' and its ions' parts in brackets, and x along a, y along b and z normal to both: r₄₃ = +7.50 (+0.49, +7.01), r₆₃ = +2.59 (−0.14, +2.73), r₂₂ = +1.28 (+0.21, +1.07), r₄₁ = −1.01 (−0.15, −0.86), r₃₂ = +0.69 (+0.50, +0.18), r₆₁ = +0.35 (+0.03, +0.31), and the other independent entries are smaller.", "The largest coefficient for any polarisation of the light and direction of the field is 8.03 pm/V, for light polarised at θ = 48° from z and φ = 73° from x, and a field at θ = 9° from z and φ = 134° from x. The clamped permittivity along that field is 14.9.", "Of that coefficient, taken as positive, the electrons give +0.46 pm/V and the ions +7.57. The ions' largest part comes from the vibration at 15 cm⁻¹ (+6.80 pm/V, with its kinetic energy 45% on O, 36% on C and 11% on N). With the force constants stiffer by an assumed error of 0.06 eV/Å², the largest r would be about 2.05 pm/V. With them as much softer, it could change far more.", "The electrons' refractive index n at low frequency is 1.490 for light polarised at θ = 71° from z and φ = 0° from x; 1.776 at θ = 19° from z and φ = 180° from x; 1.801 along b (x lies along a, and z is normal to a and b). A field E changes the refractive index n by −n³rE/2.", "The product n³r reaches 42.5 pm/V, for light polarised at θ = 48° from z and φ = 85° from x, and a field at θ = 10° from z and φ = 135° from x. There n is 1.759 and r is 7.82 pm/V, of which the electrons give +0.52 pm/V and the ions +7.29. The ions' largest part comes from the vibration at 15 cm⁻¹ (+6.46 pm/V, with its kinetic energy 45% on O, 36% on C and 11% on N). With the force constants stiffer by an assumed error of 0.06 eV/Å², the r in the largest n³r would be about 2.14 pm/V. With them as much softer, it could change far more.", "The ratio of n³r to the clamped permittivity along the field reaches 3.89 pm/V, for light polarised at θ = 50° from z and φ = 88° from x, and a field at θ = 62° from z and φ = 80° from x. There n is 1.768, the clamped permittivity is 6.12, and r is 4.30 pm/V, of which the electrons give +0.49 pm/V and the ions +3.81. The ions' largest part comes from the vibration at 15 cm⁻¹ (+2.85 pm/V, with its kinetic energy 45% on O, 36% on C and 11% on N). With the force constants stiffer by an assumed error of 0.06 eV/Å², the r in the largest n³r over the permittivity would be about 1.75 pm/V. With them as much softer, it could change far more.", "The remaining notes are on the crystal's structure and ground state.", "Its volume ends 5% smaller than in the measured structure from which it began. The calculation leaves out thermal and zero-point expansion."]}, "run_times": {"this_property": ["r²SCAN DFPT Raman tensors and χ⁽²⁾ with their ground state (41 atoms, 2×2×2 k-mesh, 3×3×3 k-mesh for the density and further k-points of its own for the field's response): 3.0 min on 16 vCPUs (Intel Xeon).", "r²SCAN+rVV10 finite-difference Γ-point phonons with their ground state (41 atoms, 24 k-points): 20 min on 16 vCPUs (Intel Xeon).", "r²SCAN DFPT permittivity and Born charges with their ground state (41 atoms, 24 k-points, further k-points of its own for the field's response): 34 s on 16 vCPUs (Intel Xeon).", "Together these used 6.2 vCPU-hours."]}}